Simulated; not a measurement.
{"formula": "Cs3Bi2Cl9", "space_group": "P-3m1", "property": "band gap under pressure", "method": {"name": "r²SCAN+rVV10, from cells of slightly less and more volume with the shape and atoms relaxed, at 0 K", "program": "dft", "known_error": "In our tests of r²SCAN on nine mostly stiff crystals without moments, the gap's dE/d ln V was on average 1.0 eV from the measured one and its dE/dP 7 meV per GPa, though a soft crystal's error per GPa can be many times that."}, "notes": ["The slopes leave out spin–orbit coupling, which can change them.", "The remaining notes are on the crystal's structure and ground state.", "Without spin–orbit coupling, the gap in r²SCAN+rVV10 of a compound of Pb, Bi or Po can be far wider than the real one, as it is in PbTe and Bi₂Te₃.", "With spin–orbit coupling a gap in r²SCAN+rVV10 is usually too narrow, so it needn't be nearer the real one than the gap without."], "structure": {"cell": {"a": 7.546, "c": 9.373}, "sites": [["Cs", "1a", 0, 0, 0], ["Cs", "2d", "1/3", "2/3", 0.339], ["Bi", "2d", "1/3", "2/3", 0.8084], ["Cl", "3e", 0.5, 0, 0], ["Cl", "6i", 0.1663, 0.8337, 0.661]], "relaxed_in": "r²SCAN+rVV10", "starting_structure": "a calculated one from the Materials Project"}, "values": {"gap_slope_with_pressure_meV_per_GPa": -101, "gap_slope_with_log_volume_eV": 1.6, "least_direct_gap_slope_with_log_volume_eV": 1.6, "hydrostatic_bulk_modulus_GPa": 15.8}, "ground_state": {"method": "r²SCAN+rVV10", "program": "dft", "energy_above_hull_meV_per_atom": 0, "band_gap_eV": 3.38, "band_gap_with_spin_orbit_eV": 2.31, "magnetic_order": "none"}, "notes_on_the_results": {"notes": ["With 2% less and more volume (steps of 0.02 in ln V), and the shape and atoms relaxed, the pressure changes by +0.33 and −0.30 GPa, which is a bulk modulus of 15.8 GPa. Each 1% of volume changes a by 0.36% and c by 0.28%.", "The r²SCAN+rVV10 gap changes by −32 meV when squeezed and by +32 meV when stretched, so dE/d ln V is 1.60 eV and dE/dP is −101.3 meV per GPa.", "The gap stays direct, so the least direct gap has nearly the same slope.", "The remaining notes are on the crystal's structure and ground state.", "The crystal's relaxation began in space group P321 with 14 atoms in the primitive cell, and ended within 0.03 Å of the higher symmetry of space group P-3m1."]}, "run_times": {"this_property": ["r²SCAN+rVV10 relaxation in a fixed cell, 5 runs (14 atoms, 100 k-points): from 10 s (1 step) to 20 s (4 steps) on 16 vCPUs (AMD EPYC), summing to 81 s.", "r²SCAN+rVV10 single point with band energies (14 atoms, 18 k-points, bands at 20 k-points): 19 s on 4 vCPUs (AMD EPYC).", "r²SCAN+rVV10 single point with band energies, 2 runs (14 atoms, 18 k-points, bands at 28 k-points): 8 to 11 s each on 16 vCPUs (AMD EPYC).", "Together these used 28 vCPU-minutes."]}}